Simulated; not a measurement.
{"formula": "Sr2MgAu3Sn4", "space_group": "P-4m2", "property": "relaxed structure and formation energy", "method": {"name": "r²SCAN", "program": "our DFT code", "known_error": "On alloys and other crystals with few anions or none in our tests, it missed measured formation enthalpies by 0.05 eV per atom and volumes by 1.5% on average. Its competing phases and elements may have used any of our builds. Put on one zero, their energies agreed within 0.13 meV per atom in nine of ten, but about one magnetic run in fifty ended in another state."}, "notes": ["A learned potential took the relaxation's first steps, and DFT finished it. No distortion of lower symmetry was looked for, except any that an order of spins or orbitals brings, so the crystal may be unstable against one.", "The values with spin–orbit coupling rest on a further run, with no atom moved. All the others leave it out. In our tests on six compounds, our DFT code and VASP differed by 0.01 eV per atom on average in the coupling's effect on the formation energy.", "The hull is built from a list of measured and predicted phases of these elements, in the same method. Most of those were relaxed by a learned potential and then loosely by DFT, which in a few left the potential's cell as it was.", "In our tests the cohesive energies of 22 transition metals missed by 0.4 eV per atom on average, and a compound carries its elements' errors in proportion.", "The states at the Fermi level are averaged over about 0.1 eV.", "A label such as Au1 counts that element's sites, in the structure's order.", "The formation energy is relative to fcc Sr (ferromagnetic in r²SCAN, unlike the real metal; the moments lower that metal by about 8 meV per Sr atom), hcp Mg, fcc Au and grey Sn.", "Our list of phases has no other structure of this formula, so none was compared.", "r²SCAN puts grey tin, the reference for Sn, about 0.1 eV per atom too far below white tin, the metal (against the real difference in Mehl et al., arXiv:2010.07168). So a metal's formation energy can be about 0.1 eV too high for each Sn atom, as our fit to measured intermetallics also finds, with a wide scatter. That changes its energy above the hull only where elemental Sn is a competing phase."], "values": {"formation_energy_eV_per_atom": -0.588, "energy_above_hull_meV_per_atom": 42, "cohesive_energy_eV_per_atom": 3.45, "band_gap_eV": 0.0, "states_at_fermi_level_per_eV_per_atom": 0.35, "unenhanced_sommerfeld_coefficient_mJ_per_K2_per_mol_of_atoms": 0.83, "density_g_per_cm3": 8.3, "volume_Å3_per_atom": 25.31, "magnetic_order": "none", "formation_energy_with_spin_orbit_eV_per_atom": -0.599, "band_gap_with_spin_orbit_eV": 0.0, "states_at_fermi_level_with_spin_orbit_per_eV_per_atom": 0.35, "dimensions_of_bonding": 3, "is_polar": false, "nearest_neighbours_Å": {"Au–Sn": 2.69, "Mg–Sn": 2.84, "Sr–Au": 3.5}, "neighbours": {"Sr": "6 Au (4 at 3.50 and 2 at 3.81 Å), 8 Sn (4 at 3.51 and 4 at 3.77 Å) and 2 Mg at 3.81 Å", "Mg": "4 Sn at 2.84 Å, 4 Au at 3.24 Å and 4 Sr at 3.81 Å", "Au1": "4 Sn at 2.84 Å, 4 Mg at 3.24 Å and 4 Sr at 3.81 Å", "Au2": "5 Sn (1 at 2.69 and 4 at 2.83 Å) and 4 Sr at 3.50 Å", "Sn1 and Sn2": "4 Au at 2.83 Å, 4 Sn at 3.24 Å and 4 Sr at 3.77 Å [distorted cuboctahedron]", "Sn3": "3 Au (1 at 2.69 and 2 at 2.84 Å), 2 Mg at 2.84 Å and 4 Sr at 3.51 Å"}, "lowest_mixture_of_other_formulas": [{"formula": "SrAuSn", "space_group": "Pnma", "share_of_atoms": 0.6, "formation_energy_eV_per_atom": -0.815, "structure_is_from": "the Materials Project"}, {"formula": "MgAuSn", "space_group": "F-43m", "share_of_atoms": 0.3, "formation_energy_eV_per_atom": -0.473, "structure_is_from": "the Materials Project"}, {"formula": "Sn", "share_of_atoms": 0.1}], "energy_above_that_mixture_meV_per_atom": 42}, "structure": {"cell": {"a": 4.579, "c": 12.072}, "sites": [["Sr", "2g", 0, 0.5, 0.2518], ["Mg", "1a", 0, 0, 0], ["Au", "1b", 0.5, 0.5, 0], ["Au", "2g", 0, 0.5, 0.6381], ["Sn", "1c", 0.5, 0.5, 0.5], ["Sn", "1d", 0, 0, 0.5], ["Sn", "2g", 0, 0.5, 0.8605]], "relaxed_in": "r²SCAN", "before_relaxation": {"source": "a calculated one from the Alexandria database", "space_group": "P-4m2", "cell": {"a": 4.662, "c": 12.003}, "sites": [["Sr", "2g", 0, 0.5, 0.2501], ["Mg", "1a", 0, 0, 0], ["Au", "1b", 0.5, 0.5, 0], ["Au", "2g", 0, 0.5, 0.6374], ["Sn", "1c", 0.5, 0.5, 0.5], ["Sn", "1d", 0, 0, 0.5], ["Sn", "2g", 0, 0.5, 0.862]]}}, "notes_on_the_results": {"notes": ["No lower state came from starting with parallel spins."]}, "run_times": {"relaxation_and_ground_state": ["The learned potential PET-MAD, first guess at the structure, which DFT may not use (10 atoms): 15 s on 4 vCPUs (AMD EPYC).", "Our DFT code, r²SCAN single point, 5 runs (10 atoms): from 10 s (36 k-points, spin-polarised) to 27 s (384 k-points) on 4 vCPUs (AMD EPYC), summing to 90 s.", "Our DFT code, r²SCAN relaxation (10 atoms, 144 k-points, 5 steps): 31 s on 4 vCPUs (AMD EPYC).", "Our DFT code, r²SCAN single point with band energies (10 atoms, 196 k-points, bands at 101 k-points): 18 s on 16 vCPUs (AMD EPYC).", "Our DFT code, r²SCAN single point with density of states (10 atoms, 147 k-points, 1,176-point k-mesh for the density of states): 21 s on 16 vCPUs (AMD EPYC).", "Our DFT code, r²SCAN+SOC single point with density of states (10 atoms, 147 k-points, 1,176-point k-mesh for the density of states): 46 s on 16 vCPUs (AMD EPYC).", "Together these used 32 vCPU-minutes."]}}